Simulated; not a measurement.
{"formula": "K2Er2NpSe6", "space_group": "C2/m", "property": "altermagnetism and spin splitting", "method": {"name": "r²SCAN+rVV10", "program": "Our DFT code (and our DFT code for the ground state's spin–orbit coupling)", "known_error": "Its classing of a given order agreed with a second analysis for all 137 antiferromagnets in our tests, so it is as sure as the calculated order and structure."}, "notes": ["The class leaves out the moments of the 4f electrons that are held in the core, and so holds only while those have no order of their own.", "The values leave out spin–orbit coupling.", "The remaining notes are on the crystal's structure and ground state.", "Er is calculated as trivalent, with its 4f electrons held in the core, so their moment and levels are left out. Its PAW file is pslibrary's, regenerated with an added f projector that was set by agreement with VASP.", "A partly filled 5f shell has several states in r²SCAN, and a calculation can end in one that is up to 0.1 eV per atom above the lowest, with another gap and another ranking of the magnetic orders.", "The moments on neptunium are the spins alone, without the orbital moment, which opposes the spin and is usually as large or larger. The real moments on neptunium, and their order, may be quite different, or they may vanish.", "r²SCAN puts the filled 5f levels of neptunium too high and the empty ones too low, so the real gap may be much wider than r²SCAN's.", "With spin–orbit coupling a gap in r²SCAN+rVV10 is usually too narrow, so it needn't be nearer the real one than the gap without.", "r²SCAN+rVV10 can choose the wrong magnetic order, or give one to a crystal that really has none."], "values": {"is_altermagnet_without_4f_moments": false, "largest_spin_moment_within_a_sphere_without_4f_moments_μB": 3.05}, "structure": {"cell": {"a": 7.103, "b": 12.312, "c": 8.036, "beta": 107.26}, "sites": [["K", "4g", 0, 0.1676, 0], ["Er", "4h", 0, 0.3334, 0.5], ["Np", "2c", 0, 0, 0.5], ["Se", "4i", 0.2647, 0, 0.2972], ["Se", "8j", 0.2344, 0.1662, 0.703]], "relaxed_in": "r²SCAN+rVV10", "starting_structure": "a calculated one from the Alexandria database"}, "ground_state": {"method": "r²SCAN+rVV10", "program": "Our DFT code, and our DFT code for spin–orbit coupling", "energy_above_hull_meV_per_atom": 20, "magnetic_order_without_4f_moments": "antiferromagnetic"}, "notes_on_the_results": {"notes": ["In the calculated order, spins are opposed in 2/3 of the Np–Np pairs at 7.11 Å and in none at 8.04 Å. The real crystal's pattern can be another.", "It isn't an altermagnet, since a translation takes one spin's atoms to the other's, which makes the two spins' bands the same at every k-point. None of the orders that were searched is one.", "The remaining notes are on the crystal's structure and ground state.", "The spins lie 7.1 Å or more apart and hardly couple, so they would be paramagnetic at all but the lowest temperatures.", "The earlier builds can't add it with PAW files that hold 4f electrons in the core. The runs started from the ground state's moments, but not from its filling of the f orbitals, and may have ended in another. The two runs' gaps are 1.36 eV with the coupling and 1.53 eV without it, and the gap that is given adds that change to the ground state's own. The run with the coupling was started afresh, and also from the state without it. The starts ended within 0.1 meV per atom of each other, and the first is given."]}}